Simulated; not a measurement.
{"material": "amorphous Ba₀.₆Si₀.₄O₁.₄ on 4H-SiC", "family": "amorphous insulators on GaN and silicon carbide", "design": {"channel": "4H-SiC", "host": "Ba", "guest": "Si", "share": 0.4, "nitrogen": 0}, "what": "one periodic stack of amorphous Ba₀.₆Si₀.₄O₁.₄ and 4H-SiC(0001), with two interfaces", "formula": "Ba24C120H24O68Si136", "method": "Quenched from the melt with the learned potential PET-MAD, and partly relaxed in r²SCAN with the channel's inner planes held. The barriers use this stack's line-up, HSE06 edges for the channel, and dielectric-dependent PBE0 edges for the vibrating glass. The channel is two mirrored halves, whose backs are capped with hydrogen and face each other across a gap.", "check_against_measurements": {"summary": "Barriers for holes were compared with 18 photoemission values from three groups, mostly of simple oxides on GaN. A change of insulator within one group's values was 0.63 eV off, against 1.03 eV for predicting no change, but among the metal oxides alone it was hardly better than predicting no change. Barriers for electrons failed the same check (1.6 eV off, no better than no change), and oxynitrides, the interface's own dipole and the other properties are unchecked.", "properties": {"barrier for holes": {"bar": "missed, with an error in a change of 0.63 eV, where 0.5 was allowed and predicting no change gives 1.03", "least_change_taken_as_resolved": "0.65 eV"}}, "failed": {"barrier for electrons": "an error in a change of 1.63 eV, against a bar of 0.50 and 1.60 for predicting no change"}}, "known_limit": "Against 12 measured cases on GaN and SiC, ten of this method's conduction edges were within about 0.8 eV, as often high as low. MgO's was about 3 eV too low, and that of an oxide of Al and Ti 1.5 eV too high. So a change in the barrier for electrons between insulators was no better than predicting none.", "caveats": ["By our own rule, a cell is partly crystallised if its cations' strongest Bragg peak is over half a perfect crystal's. Glassy ones have 0.15 to 0.4 of it, and some lie between.", "The hybrid's gaps of these glasses can miss those of real films by about 2 eV either way. Silica's is 9.9 eV against a measured 8.9 (Afanas'ev and Stesmans, 2000), and MgO's barriers on GaN are 2.3 eV for holes and 0.1 for electrons, against a measured 1.2 and 2.8 (Supardan and colleagues, 2019)."], "quench_ps": 13.8, "partly_crystallised": false, "strongest_bragg_peak_of_the_cations": 0.221, "barriers_ev": {"electrons": 2.145, "holes": 0.994}, "r2scan_gap_at_one_k_point_ev": 0.753, "largest_force_left_ev_angstrom": 0.171, "structure_from_learned_potential": {"lattice_angstrom": [[9.228, 5.328, 0.0], [-9.228, 5.328, 0.0], [0.0, 0.0, 49.773]], "sites_fractional": [["Si", 0.0008, 0.5035, 0.5495], ["Si", 0.163, 0.832, 0.5521], ["Si", 0.9979, 0.0016, 0.55], ["Si", 0.1691, 0.336, 0.55], ["Si", 0.3323, 0.6673, 0.5486], ["Si", 0.3349, 0.1655, 0.5523], ["Si", 0.4994, 0.5025, 0.5501], ["Si", 0.6683, 0.8385, 0.5507], ["Si", 0.4929, 0.002, 0.553], ["Si", 0.6724, 0.3407, 0.5511], ["Si", 0.8346, 0.669, 0.5498], ["Si", 0.8324, 0.1681, 0.5499], ["C", 0.1668, 0.6681, 0.5375], ["C", 0.3303, 0.9997, 0.5384], ["C", 0.1682, 0.1679, 0.5392], ["C", 0.3337, 0.5009, 0.5365], ["C", 0.5003, 0.8379, 0.5393], ["C", 0.5015, 0.3352, 0.5393], ["C", 0.6668, 0.6699, 0.5387], ["C", 0.8328, 0.0025, 0.537], ["C", 0.6642, 0.1683, 0.5395], ["C", 0.835, 0.5035, 0.5367], ["C", 0.9989, 0.836, 0.5381], ["C", 0.0006, 0.3348, 0.5385], ["Si", 0.1665, 0.6671, 0.4998], ["Si", 0.3328, 0.9999, 0.5005], ["Si", 0.1673, 0.1666, 0.5003], ["Si", 0.3332, 0.4999, 0.4993], ["Si", 0.5002, 0.8349, 0.5004], ["Si", 0.5002, 0.3333, 0.5005], ["Si", 0.6667, 0.6673, 0.5001], ["Si", 0.8331, 0.0002, 0.4995], ["Si", 0.6656, 0.1667, 0.5005], ["Si", 0.8335, 0.5006, 0.4994], ["Si", 0.0, 0.8338, 0.5001], ["Si", 0.0001, 0.3336, 0.5], ["C", 0.1667, 0.5, 0.4875], ["C", 0.3333, 0.8333, 0.4875], ["C", 0.1667, 1.0, 0.4875], ["C", 0.3333, 0.3333, 0.4875], ["C", 0.5, 0.6667, 0.4875], ["C", 0.5, 0.1667, 0.4875], ["C", 0.6667, 0.5, 0.4875], ["C", 0.8333, 0.8333, 0.4875], ["C", 0.6667, 1.0, 0.4875], ["C", 0.8333, 0.3333, 0.4875], ["C", 0.0, 0.6667, 0.4875], ["C", 0.0, 0.1667, 0.4875], ["Si", 0.1667, 0.5, 0.4494], ["Si", 0.3333, 0.8333, 0.4494], ["Si", 0.1667, 1.0, 0.4494], ["Si", 0.3333, 0.3333, 0.4494], ["Si", 0.5, 0.6667, 0.4494], ["Si", 0.5, 0.1667, 0.4494], ["Si", 0.6667, 0.5, 0.4494], ["Si", 0.8333, 0.8333, 0.4494], ["Si", 0.6667, 1.0, 0.4494], ["Si", 0.8333, 0.3333, 0.4494], ["Si", 0.0, 0.6667, 0.4494], ["Si", 0.0, 0.1667, 0.4494], ["C", 0.1667, 0.6667, 0.4367], ["C", 0.3333, 0.0, 0.4367], ["C", 0.1667, 0.1667, 0.4367], ["C", 0.3333, 0.5, 0.4367], ["C", 0.5, 0.8333, 0.4367], ["C", 0.5, 0.3333, 0.4367], ["C", 0.6667, 0.6667, 0.4367], ["C", 0.8333, 0.0, 0.4367], ["C", 0.6667, 0.1667, 0.4367], ["C", 0.8333, 0.5, 0.4367], ["C", 0.0, 0.8333, 0.4367], ["C", 0.0, 0.3333, 0.4367], ["Si", 0.1667, 0.6667, 0.3988], ["Si", 0.3333, 0.0, 0.3988], ["Si", 0.1667, 0.1667, 0.3988], ["Si", 0.3333, 0.5, 0.3988], ["Si", 0.5, 0.8333, 0.3988], ["Si", 0.5, 0.3333, 0.3988], ["Si", 0.6667, 0.6667, 0.3988], ["Si", 0.8333, 0.0, 0.3988], ["Si", 0.6667, 0.1667, 0.3988], ["Si", 0.8333, 0.5, 0.3988], ["Si", 0.0, 0.8333, 0.3988], ["Si", 0.0, 0.3333, 0.3988], ["C", 1.0, 0.5, 0.3863], ["C", 0.1667, 0.8333, 0.3863], ["C", 0.0, 0.0, 0.3863], ["C", 0.1667, 0.3333, 0.3863], ["C", 0.3333, 0.6667, 0.3863], ["C", 0.3333, 0.1667, 0.3863], ["C", 0.5, 0.5, 0.3863], ["C", 0.6667, 0.8333, 0.3863], ["C", 0.5, 1.0, 0.3863], ["C", 0.6667, 0.3333, 0.3863], ["C", 0.8333, 0.6667, 0.3863], ["C", 0.8333, 0.1667, 0.3863], ["Si", 1.0, 0.5, 0.3482], ["Si", 0.1667, 0.8333, 0.3482], ["Si", 0.0, 0.0, 0.3482], ["Si", 0.1667, 0.3333, 0.3482], ["Si", 0.3333, 0.6667, 0.3482], ["Si", 0.3333, 0.1667, 0.3482], ["Si", 0.5, 0.5, 0.3482], ["Si", 0.6667, 0.8333, 0.3482], ["Si", 0.5, 1.0, 0.3482], ["Si", 0.6667, 0.3333, 0.3482], ["Si", 0.8333, 0.6667, 0.3482], ["Si", 0.8333, 0.1667, 0.3482], ["C", 0.1667, 0.6667, 0.3356], ["C", 0.3333, 0.0, 0.3356], ["C", 0.1667, 0.1667, 0.3356], ["C", 0.3333, 0.5, 0.3356], ["C", 0.5, 0.8333, 0.3356], ["C", 0.5, 0.3333, 0.3356], ["C", 0.6667, 0.6667, 0.3356], ["C", 0.8333, 0.0, 0.3356], ["C", 0.6667, 0.1667, 0.3356], ["C", 0.8333, 0.5, 0.3356], ["C", 0.0, 0.8333, 0.3356], ["C", 0.0, 0.3333, 0.3356], ["H", 0.1667, 0.6667, 0.3141], ["H", 0.3333, 0.0, 0.3141], ["H", 0.1667, 0.1667, 0.3141], ["H", 0.3333, 0.5, 0.3141], ["H", 0.5, 0.8333, 0.3141], ["H", 0.5, 0.3333, 0.3141], ["H", 0.6667, 0.6667, 0.3141], ["H", 0.8333, 0.0, 0.3141], ["H", 0.6667, 0.1667, 0.3141], ["H", 0.8333, 0.5, 0.3141], ["H", 0.0, 0.8333, 0.3141], ["H", 0.0, 0.3333, 0.3141], ["Si", 0.9981, 0.4998, 0.0016], ["Si", 0.169, 0.8345, 0.0006], ["Si", 0.0016, 0.0033, 0.0076], ["Si", 0.1664, 0.3366, 0.0016], ["Si", 0.3338, 0.6688, 0.0003], ["Si", 0.3288, 0.1617, 0.9985], ["Si", 0.4986, 0.5, 0.9967], ["Si", 0.6711, 0.8339, 0.9982], ["Si", 0.4984, 0.9982, 0.0], ["Si", 0.6622, 0.3306, 0.998], ["Si", 0.8314, 0.6647, 0.9979], ["Si", 0.8359, 0.1704, 0.0003], ["C", 0.1658, 0.6671, 0.0131], ["C", 0.3334, 0.9995, 0.0131], ["C", 0.1678, 0.1705, 0.0135], ["C", 0.3336, 0.5019, 0.012], ["C", 0.503, 0.8334, 0.0122], ["C", 0.4958, 0.3317, 0.0112], ["C", 0.6667, 0.6661, 0.0113], ["C", 0.8335, 0.0024, 0.0128], ["C", 0.6664, 0.1648, 0.0116], ["C", 0.8312, 0.4995, 0.0122], ["C", 0.0007, 0.8339, 0.012], ["C", 0.9996, 0.3342, 0.0141], ["Si", 0.1669, 0.6668, 0.0509], ["Si", 0.3341, 0.0004, 0.0507], ["Si", 0.1679, 0.1682, 0.0516], ["Si", 0.3341, 0.5009, 0.0503], ["Si", 0.5007, 0.833, 0.0503], ["Si", 0.4997, 0.3334, 0.0495], ["Si", 0.6659, 0.6655, 0.0496], ["Si", 0.8323, 0.0003, 0.0513], ["Si", 0.6663, 0.1666, 0.0501], ["Si", 0.8319, 0.4997, 0.0501], ["Si", 0.9999, 0.8324, 0.0511], ["Si", 0.9997, 0.3337, 0.0514], ["C", 0.1667, 0.5, 0.0631], ["C", 0.3333, 0.8333, 0.0631], ["C", 0.1667, 1.0, 0.0631], ["C", 0.3333, 0.3333, 0.0631], ["C", 0.5, 0.6667, 0.0631], ["C", 0.5, 0.1667, 0.0631], ["C", 0.6667, 0.5, 0.0631], ["C", 0.8333, 0.8333, 0.0631], ["C", 0.6667, 1.0, 0.0631], ["C", 0.8333, 0.3333, 0.0631], ["C", 0.0, 0.6667, 0.0631], ["C", 0.0, 0.1667, 0.0631], ["Si", 0.1667, 0.5, 0.1012], ["Si", 0.3333, 0.8333, 0.1012], ["Si", 0.1667, 1.0, 0.1012], ["Si", 0.3333, 0.3333, 0.1012], ["Si", 0.5, 0.6667, 0.1012], ["Si", 0.5, 0.1667, 0.1012], ["Si", 0.6667, 0.5, 0.1012], ["Si", 0.8333, 0.8333, 0.1012], ["Si", 0.6667, 1.0, 0.1012], ["Si", 0.8333, 0.3333, 0.1012], ["Si", 0.0, 0.6667, 0.1012], ["Si", 0.0, 0.1667, 0.1012], ["C", 0.1667, 0.6667, 0.1138], ["C", 0.3333, 0.0, 0.1138], ["C", 0.1667, 0.1667, 0.1138], ["C", 0.3333, 0.5, 0.1138], ["C", 0.5, 0.8333, 0.1138], ["C", 0.5, 0.3333, 0.1138], ["C", 0.6667, 0.6667, 0.1138], ["C", 0.8333, 0.0, 0.1138], ["C", 0.6667, 0.1667, 0.1138], ["C", 0.8333, 0.5, 0.1138], ["C", 0.0, 0.8333, 0.1138], ["C", 0.0, 0.3333, 0.1138], ["Si", 0.1667, 0.6667, 0.1518], ["Si", 0.3333, 0.0, 0.1518], ["Si", 0.1667, 0.1667, 0.1518], ["Si", 0.3333, 0.5, 0.1518], ["Si", 0.5, 0.8333, 0.1518], ["Si", 0.5, 0.3333, 0.1518], ["Si", 0.6667, 0.6667, 0.1518], ["Si", 0.8333, 0.0, 0.1518], ["Si", 0.6667, 0.1667, 0.1518], ["Si", 0.8333, 0.5, 0.1518], ["Si", 0.0, 0.8333, 0.1518], ["Si", 0.0, 0.3333, 0.1518], ["C", 1.0, 0.5, 0.1643], ["C", 0.1667, 0.8333, 0.1643], ["C", 0.0, 0.0, 0.1643], ["C", 0.1667, 0.3333, 0.1643], ["C", 0.3333, 0.6667, 0.1643], ["C", 0.3333, 0.1667, 0.1643], ["C", 0.5, 0.5, 0.1643], ["C", 0.6667, 0.8333, 0.1643], ["C", 0.5, 1.0, 0.1643], ["C", 0.6667, 0.3333, 0.1643], ["C", 0.8333, 0.6667, 0.1643], ["C", 0.8333, 0.1667, 0.1643], ["Si", 1.0, 0.5, 0.2023], ["Si", 0.1667, 0.8333, 0.2023], ["Si", 0.0, 0.0, 0.2023], ["Si", 0.1667, 0.3333, 0.2023], ["Si", 0.3333, 0.6667, 0.2023], ["Si", 0.3333, 0.1667, 0.2023], ["Si", 0.5, 0.5, 0.2023], ["Si", 0.6667, 0.8333, 0.2023], ["Si", 0.5, 1.0, 0.2023], ["Si", 0.6667, 0.3333, 0.2023], ["Si", 0.8333, 0.6667, 0.2023], ["Si", 0.8333, 0.1667, 0.2023], ["C", 0.1667, 0.6667, 0.215], ["C", 0.3333, 0.0, 0.215], ["C", 0.1667, 0.1667, 0.215], ["C", 0.3333, 0.5, 0.215], ["C", 0.5, 0.8333, 0.215], ["C", 0.5, 0.3333, 0.215], ["C", 0.6667, 0.6667, 0.215], ["C", 0.8333, 0.0, 0.215], ["C", 0.6667, 0.1667, 0.215], ["C", 0.8333, 0.5, 0.215], ["C", 0.0, 0.8333, 0.215], ["C", 0.0, 0.3333, 0.215], ["H", 0.1667, 0.6667, 0.2365], ["H", 0.3333, 0.0, 0.2365], ["H", 0.1667, 0.1667, 0.2365], ["H", 0.3333, 0.5, 0.2365], ["H", 0.5, 0.8333, 0.2365], ["H", 0.5, 0.3333, 0.2365], ["H", 0.6667, 0.6667, 0.2365], ["H", 0.8333, 0.0, 0.2365], ["H", 0.6667, 0.1667, 0.2365], ["H", 0.8333, 0.5, 0.2365], ["H", 0.0, 0.8333, 0.2365], ["H", 0.0, 0.3333, 0.2365], ["Ba", 0.9869, 0.8546, 0.6283], ["Si", 0.3272, 0.8065, 0.6902], ["O", 0.0468, 0.3834, 0.6642], ["O", 0.1491, 0.8171, 0.5837], ["O", 0.1187, 0.8574, 0.8223], ["Ba", 0.4453, 0.1703, 0.6752], ["O", 0.42, 0.4963, 0.8928], ["O", 0.1798, 0.8278, 0.9674], ["O", 0.0494, 0.3428, 0.8724], ["Ba", 0.8083, 0.9084, 0.7133], ["O", 0.0779, 0.5867, 0.8107], ["O", 0.5199, 0.3613, 0.7929], ["O", 0.8812, 0.5404, 0.6271], ["Si", 0.3256, 0.8339, 0.9546], ["Si", 0.3566, 0.9332, 0.7439], ["O", 0.7044, 0.3696, 0.5838], ["O", 0.9011, 0.1412, 0.744], ["O", 0.0363, 0.6515, 0.8597], ["O", 0.4256, 0.4162, 0.6671], ["Si", 0.6949, 0.4193, 0.79], ["O", 0.7201, 0.2823, 0.7964], ["O", 0.848, 0.0186, 0.6274], ["O", 0.3438, 0.1607, 0.5851], ["Ba", 0.5727, 0.7196, 0.6525], ["O", 0.3046, 0.7644, 0.8398], ["O", 0.8677, 0.1905, 0.9671], ["O", 0.0023, 0.4804, 0.9685], ["O", 0.9856, 0.5051, 0.5826], ["Si", 0.4872, 0.8487, 0.845], ["Ba", 0.4029, 0.4898, 0.8228], ["Si", 0.4151, 0.4615, 0.6975], ["Ba", 0.5337, 0.0725, 0.8944], ["O", 0.7572, 0.486, 0.7599], ["Ba", 0.795, 0.4752, 0.9298], ["O", 0.0356, 0.4928, 0.7134], ["Si", 0.9656, 0.2428, 0.898], ["O", 0.3304, 0.6472, 0.5816], ["O", 0.1918, 0.3571, 0.5832], ["Ba", 0.1597, 0.5706, 0.763], ["O", 0.4311, 0.3584, 0.7191], ["Ba", 0.224, 0.6095, 0.8869], ["O", 0.0024, 0.8254, 0.7219], ["Ba", 0.9407, 0.9203, 0.941], ["O", 0.5488, 0.3394, 0.9017], ["O", 0.3341, 0.8285, 0.9231], ["Ba", 0.4131, 0.0792, 0.804], ["O", 0.5346, 0.1965, 0.6257], ["Ba", 0.8607, 0.3821, 0.841], ["O", 0.1994, 0.8518, 0.6845], ["Ba", 0.7202, 0.0055, 0.7831], ["Ba", 0.5385, 0.7147, 0.9269], ["O", 0.9755, 0.0042, 0.5832], ["O", 0.7058, 0.3019, 0.6841], ["O", 0.3247, 0.5217, 0.6256], ["O", 0.6998, 0.8567, 0.9664], ["Ba", 0.314, 0.2946, 0.9296], ["Ba", 0.7814, 0.243, 0.641], ["Si", 0.008, 0.3406, 0.9561], ["Ba", 0.2022, 0.696, 0.6236], ["O", 0.474, 0.0051, 0.5859], ["O", 0.5275, 0.6315, 0.7036], ["Ba", 0.8422, 0.5746, 0.688], ["Si", 0.8472, 0.5157, 0.5959], ["O", 0.4711, 0.975, 0.9672], ["O", 0.1297, 0.0614, 0.6898], ["Si", 0.1311, 0.4793, 0.69], ["O", 0.4988, 0.8188, 0.8768], ["O", 0.7623, 0.8219, 0.7622], ["O", 0.1486, 0.3352, 0.9683], ["Si", 0.8332, 0.0102, 0.5959], ["O", 0.4742, 0.9065, 0.6749], ["O", 0.0154, 0.1309, 0.909], ["O", 0.25, 0.6426, 0.6778], ["O", 0.0244, 0.3703, 0.9244], ["O", 0.2549, 0.8571, 0.7694], ["O", 0.4813, 0.5096, 0.5831], ["O", 0.485, 0.5046, 0.9647], ["Si", 0.1329, 0.7199, 0.8318], ["O", 0.2924, 0.4516, 0.7759], ["Si", 0.5663, 0.4855, 0.8868], ["O", 0.5981, 0.4848, 0.8552], ["Ba", 0.7631, 0.2726, 0.7321], ["O", 0.3298, 0.6899, 0.9672], ["O", 0.5563, 0.7794, 0.825], ["Ba", 0.9593, 0.7585, 0.7748], ["O", 0.8354, 0.6529, 0.583], ["O", 0.5465, 0.0212, 0.8404], ["O", 0.834, 0.1528, 0.5831], ["O", 0.6601, 0.3222, 0.9664], ["Ba", 0.1771, 0.2573, 0.6466], ["Ba", 0.1731, 0.2289, 0.7432], ["O", 0.7952, 0.1897, 0.8966], ["Si", 0.1436, 0.9368, 0.7054], ["O", 0.2396, 0.4228, 0.7025], ["Ba", 0.8272, 0.7289, 0.8493], ["O", 0.6899, 0.8627, 0.5839], ["O", 0.5202, 0.0394, 0.7534], ["O", 0.85, 0.6765, 0.9659], ["O", 0.2763, 0.9792, 0.6273], ["O", 0.7078, 0.6323, 0.9005], ["O", 0.7839, 0.5567, 0.8107], ["Ba", 0.5512, 0.5657, 0.7552], ["O", 0.2865, 0.1334, 0.9676], ["Si", 0.3353, 0.506, 0.5945], ["Si", 0.4059, 0.0836, 0.6072], ["O", 0.811, 0.7629, 0.6657], ["O", 0.2871, 0.0186, 0.7264], ["O", 0.3419, 0.8037, 0.7232]]}, "structure_after_r2scan": {"lattice_angstrom": [[9.228, 5.328, 0.0], [-9.228, 5.328, 0.0], [0.0, 0.0, 49.773]], "sites_fractional": [["Si", 0.001, 0.5018, 0.5494], ["Si", 0.1635, 0.8306, 0.552], ["Si", 0.9986, 0.9992, 0.5499], ["Si", 0.168, 0.3335, 0.5496], ["Si", 0.3321, 0.6651, 0.5488], ["Si", 0.3355, 0.165, 0.5519], ["Si", 0.4988, 0.5004, 0.5501], ["Si", 0.6682, 0.8361, 0.5506], ["Si", 0.4925, 0.0003, 0.5529], ["Si", 0.6728, 0.3389, 0.5511], ["Si", 0.8348, 0.6667, 0.5502], ["Si", 0.8324, 0.1653, 0.5502], ["C", 0.1672, 0.6666, 0.5375], ["C", 0.3306, 0.9989, 0.5382], ["C", 0.1682, 0.1661, 0.5389], ["C", 0.3335, 0.4993, 0.5364], ["C", 0.5, 0.836, 0.5393], ["C", 0.502, 0.3342, 0.5391], ["C", 0.6669, 0.6677, 0.5388], ["C", 0.8331, 0.0006, 0.5369], ["C", 0.6646, 0.1664, 0.5396], ["C", 0.8351, 0.502, 0.5366], ["C", 0.9988, 0.8337, 0.5381], ["C", 0.9997, 0.3327, 0.5384], ["Si", 0.1666, 0.6668, 0.4999], ["Si", 0.3327, 0.9996, 0.5005], ["Si", 0.1672, 0.1661, 0.5004], ["Si", 0.3332, 0.4996, 0.4993], ["Si", 0.5001, 0.8346, 0.5005], ["Si", 0.5004, 0.3332, 0.5006], ["Si", 0.6668, 0.6669, 0.5003], ["Si", 0.8331, 0.9998, 0.4996], ["Si", 0.6656, 0.1663, 0.5007], ["Si", 0.8336, 0.5004, 0.4995], ["Si", 0.9999, 0.8333, 0.5002], ["Si", 0.9999, 0.3331, 0.5], ["C", 0.1667, 0.5, 0.4875], ["C", 0.3333, 0.8333, 0.4875], ["C", 0.1667, 1.0, 0.4875], ["C", 0.3333, 0.3333, 0.4875], ["C", 0.5, 0.6667, 0.4875], ["C", 0.5, 0.1667, 0.4875], ["C", 0.6667, 0.5, 0.4875], ["C", 0.8333, 0.8333, 0.4875], ["C", 0.6667, 1.0, 0.4875], ["C", 0.8333, 0.3333, 0.4875], ["C", 0.0, 0.6667, 0.4875], ["C", 0.0, 0.1667, 0.4875], ["Si", 0.1667, 0.5, 0.4494], ["Si", 0.3333, 0.8333, 0.4494], ["Si", 0.1667, 1.0, 0.4494], ["Si", 0.3333, 0.3333, 0.4494], ["Si", 0.5, 0.6667, 0.4494], ["Si", 0.5, 0.1667, 0.4494], ["Si", 0.6667, 0.5, 0.4494], ["Si", 0.8333, 0.8333, 0.4494], ["Si", 0.6667, 1.0, 0.4494], ["Si", 0.8333, 0.3333, 0.4494], ["Si", 0.0, 0.6667, 0.4494], ["Si", 0.0, 0.1667, 0.4494], ["C", 0.1667, 0.6667, 0.4367], ["C", 0.3333, 0.0, 0.4367], ["C", 0.1667, 0.1667, 0.4367], ["C", 0.3333, 0.5, 0.4367], ["C", 0.5, 0.8333, 0.4367], ["C", 0.5, 0.3333, 0.4367], ["C", 0.6667, 0.6667, 0.4367], ["C", 0.8333, 0.0, 0.4367], ["C", 0.6667, 0.1667, 0.4367], ["C", 0.8333, 0.5, 0.4367], ["C", 0.0, 0.8333, 0.4367], ["C", 0.0, 0.3333, 0.4367], ["Si", 0.1667, 0.6667, 0.3988], ["Si", 0.3333, 0.0, 0.3988], ["Si", 0.1667, 0.1667, 0.3988], ["Si", 0.3333, 0.5, 0.3988], ["Si", 0.5, 0.8333, 0.3988], ["Si", 0.5, 0.3333, 0.3988], ["Si", 0.6667, 0.6667, 0.3988], ["Si", 0.8333, 0.0, 0.3988], ["Si", 0.6667, 0.1667, 0.3988], ["Si", 0.8333, 0.5, 0.3988], ["Si", 0.0, 0.8333, 0.3988], ["Si", 0.0, 0.3333, 0.3988], ["C", 1.0, 0.5, 0.3863], ["C", 0.1667, 0.8333, 0.3863], ["C", 0.0, 0.0, 0.3863], ["C", 0.1667, 0.3333, 0.3863], ["C", 0.3333, 0.6667, 0.3863], ["C", 0.3333, 0.1667, 0.3863], ["C", 0.5, 0.5, 0.3863], ["C", 0.6667, 0.8333, 0.3863], ["C", 0.5, 1.0, 0.3863], ["C", 0.6667, 0.3333, 0.3863], ["C", 0.8333, 0.6667, 0.3863], ["C", 0.8333, 0.1667, 0.3863], ["Si", 1.0, 0.5, 0.3482], ["Si", 0.1667, 0.8333, 0.3482], ["Si", 0.0, 0.0, 0.3482], ["Si", 0.1667, 0.3333, 0.3482], ["Si", 0.3333, 0.6667, 0.3482], ["Si", 0.3333, 0.1667, 0.3482], ["Si", 0.5, 0.5, 0.3482], ["Si", 0.6667, 0.8333, 0.3482], ["Si", 0.5, 1.0, 0.3482], ["Si", 0.6667, 0.3333, 0.3482], ["Si", 0.8333, 0.6667, 0.3482], ["Si", 0.8333, 0.1667, 0.3482], ["C", 0.1667, 0.6667, 0.3356], ["C", 0.3333, 0.0, 0.3356], ["C", 0.1667, 0.1667, 0.3356], ["C", 0.3333, 0.5, 0.3356], ["C", 0.5, 0.8333, 0.3356], ["C", 0.5, 0.3333, 0.3356], ["C", 0.6667, 0.6667, 0.3356], ["C", 0.8333, 0.0, 0.3356], ["C", 0.6667, 0.1667, 0.3356], ["C", 0.8333, 0.5, 0.3356], ["C", 0.0, 0.8333, 0.3356], ["C", 0.0, 0.3333, 0.3356], ["H", 0.1667, 0.6667, 0.3141], ["H", 0.3333, 0.0, 0.3141], ["H", 0.1667, 0.1667, 0.3141], ["H", 0.3333, 0.5, 0.3141], ["H", 0.5, 0.8333, 0.3141], ["H", 0.5, 0.3333, 0.3141], ["H", 0.6667, 0.6667, 0.3141], ["H", 0.8333, 0.0, 0.3141], ["H", 0.6667, 0.1667, 0.3141], ["H", 0.8333, 0.5, 0.3141], ["H", 0.0, 0.8333, 0.3141], ["H", 0.0, 0.3333, 0.3141], ["Si", 0.9981, 0.4986, 0.0011], ["Si", 0.17, 0.8333, 0.0007], ["Si", 0.0009, 0.0029, 0.0092], ["Si", 0.1658, 0.3357, 0.0017], ["Si", 0.3348, 0.6686, 0.9998], ["Si", 0.3258, 0.1587, 0.9987], ["Si", 0.4986, 0.4993, 0.9966], ["Si", 0.6734, 0.8337, 0.9982], ["Si", 0.4988, 0.9975, 1.0], ["Si", 0.6611, 0.3293, 0.9975], ["Si", 0.8297, 0.6618, 0.9974], ["Si", 0.8351, 0.1693, 0.0004], ["C", 0.1658, 0.6655, 0.0128], ["C", 0.3337, 0.9987, 0.0132], ["C", 0.1673, 0.1703, 0.0139], ["C", 0.3335, 0.5015, 0.0118], ["C", 0.5037, 0.8329, 0.012], ["C", 0.4948, 0.33, 0.0109], ["C", 0.6666, 0.6646, 0.0114], ["C", 0.8335, 0.0024, 0.0134], ["C", 0.666, 0.1644, 0.0116], ["C", 0.831, 0.4981, 0.0118], ["C", 0.0003, 0.8331, 0.0116], ["C", 0.9994, 0.3336, 0.014], ["Si", 0.167, 0.6664, 0.0506], ["Si", 0.3344, 0.0002, 0.0506], ["Si", 0.1679, 0.1685, 0.0518], ["Si", 0.334, 0.501, 0.05], ["Si", 0.5007, 0.8326, 0.05], ["Si", 0.4993, 0.3328, 0.0492], ["Si", 0.6656, 0.6649, 0.0494], ["Si", 0.8322, 0.0005, 0.0516], ["Si", 0.6663, 0.1665, 0.0499], ["Si", 0.8316, 0.4991, 0.0498], ["Si", 0.9997, 0.832, 0.0511], ["Si", 0.9996, 0.3337, 0.0512], ["C", 0.1667, 0.5, 0.0631], ["C", 0.3333, 0.8333, 0.0631], ["C", 0.1667, 1.0, 0.0631], ["C", 0.3333, 0.3333, 0.0631], ["C", 0.5, 0.6667, 0.0631], ["C", 0.5, 0.1667, 0.0631], ["C", 0.6667, 0.5, 0.0631], ["C", 0.8333, 0.8333, 0.0631], ["C", 0.6667, 1.0, 0.0631], ["C", 0.8333, 0.3333, 0.0631], ["C", 0.0, 0.6667, 0.0631], ["C", 0.0, 0.1667, 0.0631], ["Si", 0.1667, 0.5, 0.1012], ["Si", 0.3333, 0.8333, 0.1012], ["Si", 0.1667, 1.0, 0.1012], ["Si", 0.3333, 0.3333, 0.1012], ["Si", 0.5, 0.6667, 0.1012], ["Si", 0.5, 0.1667, 0.1012], ["Si", 0.6667, 0.5, 0.1012], ["Si", 0.8333, 0.8333, 0.1012], ["Si", 0.6667, 1.0, 0.1012], ["Si", 0.8333, 0.3333, 0.1012], ["Si", 0.0, 0.6667, 0.1012], ["Si", 0.0, 0.1667, 0.1012], ["C", 0.1667, 0.6667, 0.1138], ["C", 0.3333, 0.0, 0.1138], ["C", 0.1667, 0.1667, 0.1138], ["C", 0.3333, 0.5, 0.1138], ["C", 0.5, 0.8333, 0.1138], ["C", 0.5, 0.3333, 0.1138], ["C", 0.6667, 0.6667, 0.1138], ["C", 0.8333, 0.0, 0.1138], ["C", 0.6667, 0.1667, 0.1138], ["C", 0.8333, 0.5, 0.1138], ["C", 0.0, 0.8333, 0.1138], ["C", 0.0, 0.3333, 0.1138], ["Si", 0.1667, 0.6667, 0.1518], ["Si", 0.3333, 0.0, 0.1518], ["Si", 0.1667, 0.1667, 0.1518], ["Si", 0.3333, 0.5, 0.1518], ["Si", 0.5, 0.8333, 0.1518], ["Si", 0.5, 0.3333, 0.1518], ["Si", 0.6667, 0.6667, 0.1518], ["Si", 0.8333, 0.0, 0.1518], ["Si", 0.6667, 0.1667, 0.1518], ["Si", 0.8333, 0.5, 0.1518], ["Si", 0.0, 0.8333, 0.1518], ["Si", 0.0, 0.3333, 0.1518], ["C", 1.0, 0.5, 0.1643], ["C", 0.1667, 0.8333, 0.1643], ["C", 0.0, 0.0, 0.1643], ["C", 0.1667, 0.3333, 0.1643], ["C", 0.3333, 0.6667, 0.1643], ["C", 0.3333, 0.1667, 0.1643], ["C", 0.5, 0.5, 0.1643], ["C", 0.6667, 0.8333, 0.1643], ["C", 0.5, 1.0, 0.1643], ["C", 0.6667, 0.3333, 0.1643], ["C", 0.8333, 0.6667, 0.1643], ["C", 0.8333, 0.1667, 0.1643], ["Si", 1.0, 0.5, 0.2023], ["Si", 0.1667, 0.8333, 0.2023], ["Si", 0.0, 0.0, 0.2023], ["Si", 0.1667, 0.3333, 0.2023], ["Si", 0.3333, 0.6667, 0.2023], ["Si", 0.3333, 0.1667, 0.2023], ["Si", 0.5, 0.5, 0.2023], ["Si", 0.6667, 0.8333, 0.2023], ["Si", 0.5, 1.0, 0.2023], ["Si", 0.6667, 0.3333, 0.2023], ["Si", 0.8333, 0.6667, 0.2023], ["Si", 0.8333, 0.1667, 0.2023], ["C", 0.1667, 0.6667, 0.215], ["C", 0.3333, 0.0, 0.215], ["C", 0.1667, 0.1667, 0.215], ["C", 0.3333, 0.5, 0.215], ["C", 0.5, 0.8333, 0.215], ["C", 0.5, 0.3333, 0.215], ["C", 0.6667, 0.6667, 0.215], ["C", 0.8333, 0.0, 0.215], ["C", 0.6667, 0.1667, 0.215], ["C", 0.8333, 0.5, 0.215], ["C", 0.0, 0.8333, 0.215], ["C", 0.0, 0.3333, 0.215], ["H", 0.1667, 0.6667, 0.2365], ["H", 0.3333, 0.0, 0.2365], ["H", 0.1667, 0.1667, 0.2365], ["H", 0.3333, 0.5, 0.2365], ["H", 0.5, 0.8333, 0.2365], ["H", 0.5, 0.3333, 0.2365], ["H", 0.6667, 0.6667, 0.2365], ["H", 0.8333, 0.0, 0.2365], ["H", 0.6667, 0.1667, 0.2365], ["H", 0.8333, 0.5, 0.2365], ["H", 0.0, 0.8333, 0.2365], ["H", 0.0, 0.3333, 0.2365], ["Ba", 0.9744, 0.8376, 0.6319], ["Si", 0.2972, 0.7465, 0.6876], ["O", 0.0297, 0.3092, 0.6683], ["O", 0.1512, 0.8153, 0.5835], ["O", 0.1097, 0.8004, 0.8205], ["Ba", 0.438, 0.14, 0.6754], ["O", 0.4237, 0.4981, 0.8962], ["O", 0.1812, 0.8267, 0.9675], ["O", 0.0851, 0.3249, 0.8742], ["Ba", 0.7849, 0.8513, 0.7152], ["O", 0.1149, 0.5426, 0.8137], ["O", 0.5302, 0.3022, 0.7922], ["O", 0.8809, 0.5308, 0.6275], ["Si", 0.3282, 0.8352, 0.9542], ["Si", 0.3469, 0.8831, 0.741], ["O", 0.7053, 0.3662, 0.5837], ["O", 0.8917, 0.0879, 0.7444], ["O", 0.0312, 0.6039, 0.8598], ["O", 0.4027, 0.3799, 0.6692], ["Si", 0.7041, 0.3612, 0.79], ["O", 0.7332, 0.2251, 0.7942], ["O", 0.8497, 0.0088, 0.6273], ["O", 0.3469, 0.1632, 0.5847], ["Ba", 0.5496, 0.6662, 0.6553], ["O", 0.3067, 0.7446, 0.8447], ["O", 0.8646, 0.1886, 0.9673], ["O", 0.0028, 0.4773, 0.9679], ["O", 0.9865, 0.5028, 0.5825], ["Si", 0.4909, 0.8332, 0.8477], ["Ba", 0.3498, 0.474, 0.8264], ["Si", 0.399, 0.418, 0.7006], ["Ba", 0.5426, 0.07, 0.8935], ["O", 0.7657, 0.4387, 0.7604], ["Ba", 0.7921, 0.4684, 0.9284], ["O", 0.0173, 0.4455, 0.7141], ["Si", 0.9776, 0.2315, 0.8983], ["O", 0.3299, 0.6426, 0.5817], ["O", 0.1889, 0.352, 0.5826], ["Ba", 0.1532, 0.519, 0.7616], ["O", 0.4164, 0.3071, 0.72], ["Ba", 0.2302, 0.5998, 0.8913], ["O", 0.994, 0.7939, 0.7218], ["Ba", 0.9909, 0.9256, 0.9447], ["O", 0.5429, 0.3289, 0.8998], ["O", 0.3289, 0.8371, 0.9227], ["Ba", 0.4095, 0.0314, 0.802], ["O", 0.5377, 0.1932, 0.6256], ["Ba", 0.8816, 0.3287, 0.8399], ["O", 0.1649, 0.7864, 0.6828], ["Ba", 0.7109, 0.9555, 0.7832], ["Ba", 0.5764, 0.7269, 0.9256], ["O", 0.9776, 0.9996, 0.5831], ["O", 0.7006, 0.2674, 0.6836], ["O", 0.3168, 0.5058, 0.6255], ["O", 0.7132, 0.8611, 0.967], ["Ba", 0.3219, 0.2947, 0.9302], ["Ba", 0.7853, 0.2297, 0.6397], ["Si", 0.0062, 0.3352, 0.956], ["Ba", 0.2241, 0.7158, 0.6231], ["O", 0.471, 0.0018, 0.5858], ["O", 0.5173, 0.5858, 0.7069], ["Ba", 0.8429, 0.5396, 0.6875], ["Si", 0.8483, 0.5108, 0.5962], ["O", 0.4722, 0.9758, 0.9671], ["O", 0.126, 0.0162, 0.686], ["Si", 0.1134, 0.4224, 0.692], ["O", 0.5113, 0.8112, 0.8794], ["O", 0.7521, 0.7623, 0.7656], ["O", 0.1471, 0.3306, 0.9682], ["Si", 0.8349, 0.0029, 0.5958], ["O", 0.4311, 0.8436, 0.6686], ["O", 0.0125, 0.1154, 0.9126], ["O", 0.2225, 0.5802, 0.6768], ["O", 0.0207, 0.3602, 0.9241], ["O", 0.244, 0.8071, 0.7663], ["O", 0.4783, 0.5047, 0.583], ["O", 0.4878, 0.5038, 0.9646], ["Si", 0.1357, 0.6754, 0.8331], ["O", 0.2765, 0.3936, 0.7779], ["Si", 0.5568, 0.4751, 0.8852], ["O", 0.5597, 0.4715, 0.8531], ["Ba", 0.756, 0.2232, 0.7314], ["O", 0.3328, 0.6914, 0.9665], ["O", 0.5497, 0.7611, 0.8261], ["Ba", 0.9548, 0.7081, 0.7735], ["O", 0.8357, 0.6482, 0.5834], ["O", 0.5452, 0.0039, 0.8423], ["O", 0.8355, 0.1468, 0.5833], ["O", 0.6563, 0.3196, 0.9658], ["Ba", 0.1768, 0.2273, 0.6419], ["Ba", 0.1589, 0.1691, 0.744], ["O", 0.8125, 0.1884, 0.8916], ["Si", 0.1315, 0.8924, 0.7032], ["O", 0.2291, 0.3864, 0.7081], ["Ba", 0.8189, 0.6766, 0.8451], ["O", 0.6908, 0.8584, 0.5836], ["O", 0.5111, 0.9855, 0.7504], ["O", 0.8493, 0.6718, 0.9654], ["O", 0.2741, 0.9862, 0.6269], ["O", 0.7116, 0.6149, 0.8966], ["O", 0.7964, 0.4892, 0.8122], ["Ba", 0.5406, 0.4985, 0.759], ["O", 0.2713, 0.1222, 0.9682], ["Si", 0.3315, 0.4992, 0.5944], ["Si", 0.4072, 0.0859, 0.6069], ["O", 0.7983, 0.7294, 0.6677], ["O", 0.2811, 0.9698, 0.7227], ["O", 0.33, 0.7541, 0.7198]]}, "definitions": "The barrier for holes is the channel's valence edge less the insulator's, and that for electrons is the insulator's conduction edge less the channel's. By our own rule, the glass's valence edge passes over one filled level for every 20 anions, which in oxides usually puts it 0.2 to 0.7 eV under the highest, and with nitrogen can put it further. Its conduction edge passes over up to as many empty levels that are spread over fewer than ten atoms.", "run_times": ["r²SCAN and HSE06 on the channel's crystal (8 atoms): 8 s on 16 vCPUs (Intel Xeon).", "melt, quench and vibrations of the glass with PET-MAD, 6 runs (101 atoms): 2,441 to 2,555 s each on 4 vCPUs (AMD EPYC).", "r²SCAN relaxation of the glass in the DFT code, 6 runs (101 atoms): 226 to 687 s each on 16 vCPUs (AMD EPYC, Intel Xeon).", "levels of the glass in the DFT code, once with HSE06 and twice with dielectric-dependent PBE0, 6 runs (101 atoms): 217 to 261 s each on 16 vCPUs (AMD EPYC).", "melt and quench of the insulator on the channel with PET-MAD, 10 runs (276 atoms): 920 to 2,690 s each on 16 vCPUs (AMD EPYC, Intel Xeon).", "r²SCAN relaxation of the stack in the DFT code, 10 runs (372 atoms): 213 to 1,163 s each on 16 vCPUs (AMD EPYC, Intel Xeon)."]}